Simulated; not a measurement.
{"formula": "Fe4Ge", "space_group": "I4/m", "property": "vacancy", "of": {"defect": "Ge vacancy", "ends_as": "Fe on Ge's site beside a vacancy of Fe", "charge": 0}, "method": {"name": "r²SCAN supercell, relaxed in a fixed cell", "program": "dft", "known_error": "In 25 pure metals the vacancy's energy was 0.3 eV from the measured one on average and up to 1.1 eV off; no alloy or metallic compound was checked, and of magnetic compounds only two oxides, whose O vacancies were 0.3 and 0.9 eV too high."}, "notes": ["It is in a ferromagnetic supercell of 80 atoms that repeats every 10.8 Å.", "In the compound the chemical potential of Ge is at most its element's, and wherever it is lower, the vacancy costs less by as much.", "The remaining notes are on the crystal's structure and ground state.", "r²SCAN puts the magnetic metals Cr, Fe and Co too low in energy beside many of their compounds, so one that has been made can seem unstable, most of all where that element is among its competing phases.", "r²SCAN can give a metal moments that are too large, or that the real one lacks, and can choose the wrong order."], "structure": {"cell": {"a": 6.333, "c": 3.029}, "sites": [["Fe", "8h", 0.1934, 0.3941, 0], ["Ge", "2a", 0, 0, 0]], "relaxed_in": "r²SCAN", "starting_structure": "a calculated one from the Alexandria database"}, "values": {"formation_energy_with_its_atom_put_in_its_element_eV": 1.46, "the_same_with_no_atom_moved_eV": 2.61, "element_as": "Ge (space group Fd-3m)", "change_of_net_moment_muB": 1.3}, "ground_state": {"method": "r²SCAN", "program": "dft", "energy_above_hull_meV_per_atom": 36, "magnetic_order": "ferromagnetic"}, "notes_on_the_results": {"notes": ["Relaxing moves the nearest atoms: 12 Fe by between 2.47 Å inwards and 0.04 Å outwards; 2 Ge by 0.14 Å inwards on average. One Fe atom moves into the empty site and leaves its own, so the defect is an antisite beside a vacancy of Fe. The distances that shorten by 0.4 Å or more, to under 3.6 Å, are 3 Fe–Fe from 4.17 to 2.54 Å, 1 Fe–Fe from 3.03 to 2.53 Å, 1 Fe–Fe from 5.10 to 2.59 Å, 2 Fe–Fe from 4.72 to 2.86 Å and 1 Fe–Ge from 4.99 to 2.99 Å.", "A learned potential (PET-OMat) gave DFT its first guess. It also pushed the atoms around this vacancy to look for other minima, and the lowest that it reached in that way led DFT to the form that counts. Such a search can miss a still lower one. Also relaxed: the same site from its first guess, 0.70 eV higher (its largest move is Fe's 0.13 Å). That comparison is only on the relaxation's coarser k-points.", "The remaining notes are on the crystal's structure and ground state.", "Another structure of this formula, one built by analogy with a form of Pd₄Ge, in space group P-1, lies 31 meV per atom below the crystal."]}, "run_times": {"this_property": ["The learned potential PET-OMat, relaxations of a supercell with a vacancy (79 atoms, 1 defect position): 36 s on 16 vCPUs (AMD EPYC).", "r²SCAN relaxation in a fixed cell, 3 runs (3×3×3 k-mesh, spin-polarised): from 90 s (79 atoms, 5 steps) to 5.2 min (80 atoms, 5 steps) on 16 vCPUs (AMD EPYC), summing to 11 min.", "r²SCAN single point (5 atoms, 3,072 k-points, spin-polarised): 11 s on 16 vCPUs (AMD EPYC).", "r²SCAN single point (5 atoms, 432 k-points, spin-polarised): 30 s on 4 vCPUs (Intel Xeon Platinum 8488C).", "r²SCAN single point (79 atoms, 3×3×3 k-mesh, spin-polarised): 3.2 min on 16 vCPUs (AMD EPYC).", "r²SCAN single point (79 atoms, 192 k-points, spin-polarised): 23 min on 32 vCPUs (Intel Xeon).", "Together these used 16 vCPU-hours.", "Its runs, timed or not, include those on the perfect crystal, but not any shared ones behind its element's energy."]}}